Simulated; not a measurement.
{"formula": "NbCrCo", "space_group": "Imma", "property": "optical response and colour of a metal", "method": {"name": "r²SCAN", "program": "dft", "known_error": "In our tests on 21 metals, its reflectance near 633 nm missed the measured one by 4 percentage points in the median, but by 19 to 28 in copper, TiN and AuAl₂, and in an earlier test by 38 in VN."}, "notes": ["The spectrum is that of independent particles, without local fields or spin–orbit coupling. The free electrons' damping isn't calculated, but taken as 0.1 eV. The transitions between bands are smeared by 0.1 eV, and their lifetimes, which would smooth peaks and dips, are left out.", "A reflectance is a flat surface's at normal incidence, and the colour is that of its mirror reflection in daylight. They and ε are means over polarisations. The film is free-standing and has that mean ε, and the sunlight is AM1.5G. The sphere is far smaller than the wavelength, and a value for a range is a mean over photon energy.", "These are the figures of the magnetic order that is given, and can change much with that order. The plasma energy and colour can be far off if the moments are false. Its magnetic order, with its orbitals, has less symmetry than the structure, and so adds to any difference between polarisations. Domains, or warmth, would average that part out.", "The lowest plasmon is taken as the first energy at which ε₁ rises through zero with an ε₂ under 2, or under 5 if that zero is sharp. The strongest peak of energy loss can lie far higher. Over 8 eV ε₁ often grazes zero, so the plasmon can be many eV wide, and another zero could have counted. Its energy hasn't been tested against measurement.", "The remaining notes are on the crystal's structure and ground state.", "r²SCAN puts the magnetic metals Cr, Fe and Co too low in energy beside many of their compounds, so one that has been made can seem unstable, most of all where that element is among its competing phases.", "r²SCAN can give a metal moments that are too large, or that the real one lacks, and can choose the wrong order."], "caution": "The crystal's structure or ground state is in some doubt; see the notes after the results.", "structure": {"cell": {"a": 4.684, "b": 4.977, "c": 6.899}, "sites": [["Nb", "4e", 0, 0.25, 0.6212], ["Cr", "4c", 0.25, 0.25, 0.25], ["Co", "4a", 0, 0, 0]], "relaxed_in": "r²SCAN", "starting_structure": "a calculated one from the Alexandria database"}, "values": {"unscreened_plasma_energy_of_free_electrons_eV": 3.42, "least_unscreened_plasma_energy_over_polarisations_eV": 3.21, "polarisation_of_plasmon_and_onset": "none, as they are those of the mean ε", "lowest_plasmon_eV": 9.87, "interband_onset_eV": null, "reflectance_percent": {"450 nm": 60, "550 nm": 62, "633 nm": 62, "650 nm": 61}, "permittivity_at_633_nm": {"ε1": 3.3, "ε2": 36}, "interband_ε2": {"0.5 eV": 78, "0.75 eV": 65, "1 eV": 53, "1.25 eV": 42, "1.5 eV": 38, "2 eV": 36, "3 eV": 23, "5 eV": 11}, "colour_CIELAB": {"L*": 83, "a*": 0, "b*": 2, "C*": 2}, "sunlight_absorbed_by_an_opaque_piece_percent": 37, "daylight_through_a_10_nm_film_percent": 12, "width_of_hyperbolic_range_eV": 0.0, "absorption_of_a_small_sphere_in_water_um2_per_um3": {"400 to 700 nm": 9.3, "700 to 1350 nm": 3.3}, "mean_interband_ε2_from_800_to_2500_nm": 53}, "ground_state": {"method": "r²SCAN", "program": "dft", "energy_above_hull_meV_per_atom": 120, "magnetic_order": "antiferromagnetic"}, "notes_on_the_results": {"notes": ["The free electrons' plasma energy is 3.42 eV (3.2 along a, 3.5 along b and 3.5 along c). The mean ε₁ first rises through zero at 0.60 eV, but with an ε₂ of 73 that is too damped to count as a plasmon. The lowest zero that is sharp, or has little loss, is the plasmon at 9.87 eV.", "The mean ε₂ of the transitions between bands is already over 1 at 0.3 eV, the lowest energy that is looked at, so no onset is given. A clear window, in which it stays under 1 just above the plasmon, is looked for only where the plasmon lies under 5 eV.", "At 633 nm, by axis, ε is 7.5 + 40i along a, −1.6 + 35i along b and 4.1 + 33i along c. Depending on the polarisation, it reflects 62% along a, 63% along b and 60% along c, a contrast of 3 points.", "The absorption of a small sphere of it in water has no strong, clear peak between 0.5 and 5 eV, but rises to 42 μm² per μm³ by 5 eV. The sphere's plasmon needs ε₁ near −3.5 and a small ε₂.", "From 1.84 eV to 2.22 eV, ε₁ is negative for one polarisation and positive for another, and that is the widest of several such stretches. But to count as hyperbolic it has to be larger in size than ε₂ in both, and no such range is 0.05 eV wide. Within that stretch it comes nearest at 2.10 eV, where ε is 3.3 + 39i along a, −2.6 + 33i along b and 1.7 + 34i along c.", "The remaining notes are on the crystal's structure and ground state.", "In its magnetic order, a distortion strains the crystal by up to 0.3%, which is averaged out in the structure that is given."]}, "run_times": {"this_property": ["r²SCAN single point with independent-particle optics (6 atoms, 1,100 k-points, 101 bands, k·p interpolation between the k-points, spin-polarised): 2.1 min on 16 vCPUs (AMD EPYC)."]}}